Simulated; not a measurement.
{"formula": "Nb2NiRuSn2", "space_group": "I-42d", "property": "point defect", "of": {"defect": "B on Sn's site"}, "method": {"name": "DD-RSH-CAM supercell at one k-point, with the atoms held where r²SCAN left them after a search in PBEsol, and corrected for its size", "program": "VASP 6.6.1, with our DFT code for the band gap and the permittivities, and pydefect 0.10.1 for the correction", "known_error": "Four deep acceptors' levels were 0.4 to 1.2 eV deeper than measured."}, "notes": ["Charges from +1 to −1 were calculated, in a supercell of 60 atoms whose images lie 11.4 Å apart. There, at one mean-value k-point, away from Γ, VASP relaxed nine defect structures with PBEsol, and then, with r²SCAN, the best at each charge that the defect held. A relaxation stops, often at its first step in the second functional, once it is predicted to gain under 4 meV more in the first or 8 meV in the second, and that gain is counted. One that runs out of steps may have up to 50 meV left. The size correction (after Kumagai and Oba) uses a static permittivity of 35 to 36 by axis.", "VASP then ran DD-RSH-CAM on three of the defect's structures and on the perfect cell, with the atoms held. Those are the states that were stable in r²SCAN or might become so, and the hybrid hasn't tested any other charge. The valence-band top is the perfect cell's highest level, moved by r²SCAN's step from its k-point to the true top, and the gap of 0.3 eV is DD-RSH-CAM's by our DFT code. These values leave out spin–orbit coupling, which hardly changes the ground state's gap. DD-RSH-CAM's share of exact exchange falls from 100% at short range to 4% at long range, which is the inverse of the crystal's electronic permittivity, and is half way between at 0.3 Å. Where a band edge is made of d levels whose shell isn't full, DD-RSH-CAM's gap can be far too wide: by 1 to 3 eV in the monoxides from MnO to NiO (Liu et al., 2020, J. Phys.: Condens. Matter 32, 015502). In our tests it is 0.7 eV too wide in TiO₂, whose shell is empty, and in LiCoO₂, whose cobalt has no moment, it is 6.5 eV where HSE06 gives 4.2.", "This method can miss carriers that trap themselves on low-spin Co in its oxides, so it may miss one on Ni and Ru here, and a shallow level may in truth be deep.", "Only the nearest neighbours are listed, so longer bonds may be left out.", "A shallow level's depth isn't the hybrid's own, since the model takes its mass and permittivity from the study in r²SCAN.", "The remaining notes are on the crystal's structure and ground state.", "In an intermetallic compound, boride, carbide or silicide of a transition metal, the gap in r²SCAN can be too wide as well as too narrow."], "values": {"host_band_gap_eV": 0.29, "stable_charges": [0, -1], "transition_levels": [{"charges": "0/-1", "above_valence_band_eV": 0.0, "below_conduction_band_eV": 0.29, "kind": "shallow acceptor"}]}, "structure": {"cell": {"a": 6.085, "c": 12.134}, "sites": [["Nb", "8d", 0.2532, 0.25, 0.125], ["Ni", "4a", 0, 0, 0], ["Ru", "4b", 0, 0, 0.5], ["Sn", "8d", 0.7626, 0.25, 0.125]], "relaxed_in": "r²SCAN", "starting_structure": "a calculated one from the Open Quantum Materials Database"}, "ground_state": {"method": "r²SCAN", "program": "our DFT code", "energy_above_hull_meV_per_atom": 0, "magnetic_order": "none"}, "notes_on_the_results": {"notes": ["As the Fermi level rises through the gap, the defect's charge goes from 0 to −1. (0/−1) is shallow: no deeper state of its hole was found, and a hydrogen-like model with a calculated band mass of 0.48 free-electron masses binds it by under 0.01 eV. No positive state was found to be stable in the gap (though the crossing (+1/−1) lies only 0.02 eV inside the valence band).", "Counting from the valence-band top, the study from r²SCAN's energies, in HSE06's gap of 0.6 eV, has (+1/−1) at 0.24 eV. That puts (+1/−1) 0.33 eV below HSE06's conduction-band bottom.", "At a charge of −1, it has 2 Ni at 2.45 to 2.57 Å, 2 Ru at 2.47 Å and 6 Nb at 2.86 to 2.95 Å, where Sn had 2 Ni at 2.59 Å, 2 Ru at 2.68 Å and 6 Nb at 2.99 to 3.10 Å."]}, "run_times": {"this_property": ["Our DFT code, r²SCAN DFPT permittivity and Born charges with their ground state (12 atoms, 200 k-points, further k-points of its own for the field's response): 36 s on 16 vCPUs (AMD EPYC).", "Our DFT code, RPA@r²SCAN dielectric matrix at one q-point with its ground state (12 atoms, 4 k-points, 937 empty bands, 150 eV screening cutoff): 28 s on 16 vCPUs (Intel Xeon).", "Our DFT code, DD-RSH-CAM single point (12 atoms, 75 k-points): 63 s on 16 vCPUs (AMD EPYC).", "Our DFT code, DD-RSH-CAM's screened stand-in single point with band energies (12 atoms, 75 k-points, bands at 5 k-points): 2.9 min on 16 vCPUs (Intel Xeon).", "Our DFT code, r²SCAN single point (12 atoms, 75 k-points): 10 s on 4 vCPUs (AMD EPYC).", "Our DFT code, HSE06 single point with band energies (12 atoms, 75 k-points, bands at 5 k-points): 2.4 min on 16 vCPUs (AMD EPYC).", "Our DFT code, r²SCAN single point with band energies (12 atoms, 75 k-points, bands at 4 k-points): 8 s on 4 vCPUs (AMD EPYC).", "Our DFT code, r²SCAN DFPT Γ-point phonons, permittivity and Born charges with their ground state (12 atoms, 200 k-points, further k-points of its own for the field's response): 2.6 min on 16 vCPUs (AMD EPYC).", "pydefect, finite-size charge corrections, 10 runs: 2 to 3 s each on 4 vCPUs (AMD EPYC), summing to 22 s.", "Its runs, timed or not, include those on the perfect crystal, and the semilocal search for the defect's structures."]}}